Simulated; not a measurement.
{"defect": "a dangling bond on Si, backed by three Si (a centre of the Pb family)", "passivant": "H", "place": "1.3 Å into the Si from interface 2, Si(001) under SiO₂", "stack": "SiO₂ on Si(001) (model 2)", "series": ["one dangling bond's passivants (at H136, a dangling bond on Si, backed by three Si (a centre of the Pb family)) in a stack of SiO₂ on Si(001) (model 2), by the passivant", "H on the dangling bonds in a stack of SiO₂ on Si(001) (model 2)"], "model": "The clean cell has 257 atoms and is 12.2 × 12.2 Å in the plane. It repeats 18 Å of Si and 12 Å of amorphous SiO₂, with no vacuum. In the plane the Si has r²SCAN's lattice constant (a = 5.444 Å). The film is one small, fully bonded network of about 2.2 g/cm³, which stands in for the glass. The channel's atoms with one, two and three bonds to O number 5, 4 and 3 at interface 1, and 3, 4 and 5 at interface 2. The cell is one of 48 networks that were annealed by switching bonds under a model of springs, with six H atoms on chosen sorts of site. The learned potential PET-MAD relaxed the lowest, and r²SCAN chose among eight for a low energy, a clean gap, a small field in the channel and a usual density. The cell was aged until 47 anneals and pushes with PET-MAD proposed nothing that r²SCAN put 0.01 eV lower. r²SCAN then relaxed its atoms and its period. A real interface has many local structures, and this is only one.", "method": "Plane-wave PAW DFT in our DFT code, with waves that fade out about a cutoff of 510 eV and end at 561, the one k-point (¼, ¼, ¼) and 0.01 eV of Gaussian smearing. The meta-GGA r²SCAN and the screened hybrid HSE06 each relaxed all the atoms, at a fixed lattice. The learned potential PET-MAD, which knows no charge, relaxed 12 starts of the bare defect and 13 with the passivant, and proposed their forms. Rough neutral single points, and then the relaxed states' orbitals, suggested which charges could be stable with the Fermi level between about -1.6 and 2.7 eV on HSE06's scale below. No charge past ±4 was tried, nor past ±2 in a cell that differs from the clean one only by an O atom or an added H. r²SCAN relaxed the likeliest forms, and any that were built by rule, with the charge +1, 0 or −1 when bare and 0, −1 or −2 with the passivant. In each charge that the passivated one held, it also relaxed any new form among the lowest two that another learned potential found from those forms and 32 or more distortions. HSE06 relaxed the lowest of them, and further starts. Each charge's lowest state was then solved again with a free spin and a search for lower electronic states. A charge counts only if it stays at the defect, and its periodic images are removed by this study's own solution of Komsa and Pasquarello's model for layered dielectrics. The single points are only of the charges that HSE06 holds. So small a cell can't show a shallow level. A layer's band edges are calculated apart, in the same functional on a k-mesh, and lined up by the potential at its inner atoms. They are the bulk material's, and lack a thin layer's confinement, though a monolayer's are those of the lone sheet. A crystal's have r²SCAN's shift from spin–orbit coupling, which nothing else has, and a glass's lie in the tails of its bands. No energy has vibrations or temperature.", "known_errors": "Against 10 measured activation energies of H₂'s reaction with dangling bonds and of the H's loss, with zero-point terms, HSE06 was 0.35 eV off on average (16% of their size). That missed our marks, but beat predicting no change between like cases. The others' mean misses were: HISS 0.36 eV (17%), r²SCAN 0.39 eV (18%). At the Si and Ge of a channel, its barriers counted from H₂ in the gas were on average 0.33 eV too low (21%), and its energies to free an H atom 0.48 eV too high (18%). Some of the measured barriers count from H₂ dissolved in the oxide, which could move that first error by 0.1 eV (6%) either way. Those are all in Si, SiGe, SiC or SiO₂, and no other material's, passivant's or step's energy was checked. r²SCAN's anharmonic X–H stretches were on average 2.6% from 12 measured ones, some of them on free surfaces. That failed our check, as it did no better between like cases than predicting no change. Against 10 measured levels of dangling bonds at Si and SiC under SiO₂, HSE06 was 0.58 eV off on average (28% of the gap). That failed our check, as it did no better between like cases than predicting no change. On Si its +1/0 levels were on average 0.31 eV too low (28%), and its 0/−1 levels 0.13 eV too high (12%). On SiC those of a C adatom over a second-layer C, which may not be the measured centre, were 2.01 eV too high (62%). Against 46 measured levels of main-group defects in bulk crystals, placed in the middle of such stacks' channels, HSE06 gave a value for 43, and was 0.13 eV off on average (7% of the gap). That missed our marks, but beat predicting no change between like cases. Against 24 measured levels of transition metals placed likewise, HSE06 was 0.18 eV off on average (13% of the gap). That passed our check. Against 9 measured levels in insulators, which are less surely assigned, HSE06 gave a value for 7, and was 0.54 eV off on average (8% of the insulator's calculated gap), mostly too low. That missed our marks, but beat predicting no change between like cases. Against 36 measured valence offsets at insulators, HSE06 was 0.73 eV off on average (36% of their size), mostly too low. That missed our marks, but beat predicting no change between like cases. HSE06's isotropic hyperfine couplings were a median of 22% from 9 measured ones. That missed our marks, but beat predicting no change between like cases. This stack's HSE06 barrier for holes from Si into amorphous SiO₂, as a mean over its interfaces, is 0.73 eV (16%) under the median of 4 laboratories' measurements. This stack's HSE06 barrier for electrons from the valence edge of Si into amorphous SiO₂, as a mean over its interfaces, is 0.51 eV (12%) under the median of 2 laboratories' measurements. A 4×4 k-mesh moved r²SCAN's formation energies of seven defects by up to 0.03 eV (about 1%) in a stack on Si that is 12 Å wide, and a Si vacancy's by 0.18 eV (about 5%) in one of 11 Å. The search for forms had one round unless the method says two, and it can miss a lower one, above all in a glass. After one round, a harder search put some charge over 0.1 eV lower in r²SCAN in 18 of 70 random defects, by 0.55 eV on average (19% of those formation energies) and up to 1.3. After two, a third round did so in 8 of 50 others, by 0.47 eV on average (23% of those formation energies) and up to 1.0. A state with fewer than two unpaired electrons had our DFT code's light search for lower electronic states, and its standard one lowered none of 180 such states. In 139 defects, VASP's r²SCAN levels on the same structures differed by 0.02 eV on average (0.8% of the first layer's HSE06 gap). In 73 cases drawn at random, a wider search from another seed found a passivated form over 0.1 eV lower in r²SCAN for 21, by up to 3.44 eV (74% of its binding energy). In 69 cases, VASP's r²SCAN binding energy on the same structures differed by 0.03 eV on average (0.5%).", "notes": ["The passivated site is the clean stack's own, which was built round this H.", "In each charge the search preferred forms in which the passivant stays as a cap on that atom. One with other bonds can be lower.", "The lone interstitial: In HSE06's charge +1 it brings the new bonds Si45–H258 and Si54–H258. In HSE06's charge −1 it brings the new bond Si54–H258.", "Bare: At a level outside the gap of Si, one of the two charges would in time give its carrier to those bands. It stays at the defect here, since this thin cell's gap is wider or its own atoms hold it.", "With the passivant: Other charges were tried only in r²SCAN, which gave none that HSE06 took up. This cell can't show a shallow level.", "The interstitial H that some binding energies count from isn't at the named place in every charge. In HSE06 its charge −1 lies 8.9 Å into the Si."], "conventions": "Edges, levels and orbitals count from each functional's own valence edge of Si, where that layer comes nearest to the bare defect, though a lone interstitial inside that layer counts from the edge at its own place. A built-in field makes that edge vary with depth, which moves any energy that changes the charge. A binding energy is what it takes to remove the passivant, and a reaction energy is negative where passivation gives energy off. An energy at an edge or at mid-gap has the Fermi level there in Si, and each defect in its lowest held charge. Atoms keep their numbers in the clean stack, added ones follow those, and z runs across the layers. Each near atom is at its periodic image nearest the defect, so a bond may cross the cell's edge. An IAO charge is an atom's charge in our DFT code's intrinsic atomic orbitals.", "band_edges_eV": {"HSE06": {"Si": {"valence": 0.0, "conduction": 1.13}, "amorphous SiO₂": {"valence": -3.73, "conduction": 3.74}}, "HISS": {"Si": {"valence": 0.0, "conduction": 1.41}, "amorphous SiO₂": {"valence": -4.26, "conduction": 4.29}}, "TASK": {"Si": {"valence": 0.0, "conduction": 1.0}, "amorphous SiO₂": {"valence": -3.58, "conduction": 4.91}}, "r²SCAN": {"Si": {"valence": 0.0, "conduction": 0.76}, "amorphous SiO₂": {"valence": -3.15, "conduction": 3.21}}, "G₀W₀ from HSE06, in the bulk crystal, on HSE06's scale, with no like correction to the defect's levels": {"known_error": "G₀W₀'s edges aren't shown to be better than the hybrids'. It has no vertex terms or vibrations, its gap of Si is 1.41 eV, or 26% over the 1.12 measured at room temperature, and a start from r²SCAN made seven crystals' gaps 6 to 15% narrower.", "Si": {"valence": -0.55, "conduction": 0.86}}}, "binding_energy_eV": {"against a free H atom": {"with both in charge 0": {"HSE06": 3.4, "HISS": 3.45, "r²SCAN": 3.41}, "at the valence edge": {"HSE06": 3.4, "HISS": 3.45, "r²SCAN": 3.41}, "at mid-gap": {"HSE06": 3.4, "HISS": 3.45, "r²SCAN": 3.41}, "at the conduction edge": {"HSE06": 2.99, "HISS": 3.12, "r²SCAN": 3.14}}, "against interstitial H, as found at one place 7.0 Å into the Si": {"at the valence edge, where HSE06 gives that the charge +1": {"HSE06": 1.97, "r²SCAN": 2.11}, "at mid-gap, where HSE06 gives that the charge +1": {"HSE06": 2.53, "r²SCAN": 2.48}, "at the conduction edge, where HSE06 gives that the charge −1": {"HSE06": 1.97, "r²SCAN": 2.16}}}, "reaction_energy_at_mid-gap_eV": {"exchanging atoms with H₂ molecules": {"HSE06": -1.13, "HISS": -1.19, "r²SCAN": -1.08}}, "effect on the gap of Si": {"bare, it has a deep level in the gap; with the passivant, it is neutral across the gap": ["HSE06", "HISS", "r²SCAN"]}, "lowest_held_charges_as_the_Fermi_level_rises_through_that_gap": {"bare": {"HSE06": ["0", "−1"], "HISS": ["0", "−1"], "TASK": ["0", "−1"], "r²SCAN": ["0", "−1"]}, "passivated": {"HSE06": ["0"], "HISS": ["0"], "r²SCAN": ["0"]}}, "charge_transition_levels_eV": {"bare": {"+1/0": {"HSE06": -0.18, "HISS": -0.07, "TASK": -0.52, "r²SCAN": -0.39}, "0/−1": {"HSE06": 0.72, "HISS": 1.07, "TASK": 0.54, "r²SCAN": 0.49}}, "passivated": "No deep level was found."}, "agreement_of_the_functionals": {"spread_of_the_binding_energy_at_mid-gap": "0.05 eV, or 1% of HSE06's binding energy", "all_give_the_reaction_with_the_elements_one_sign": true, "all_give_one_effect_on_the_gap": true}, "bare_at_mid-gap_in_HSE06": [{"charge": "0", "net_spin_moment_mu_B": 1, "atoms": [{"atom": "Si4", "bonds_angstrom": {"Si135": 2.275, "Si15": 2.294, "Si17": 2.304}, "bond_angles_degrees": [100.6, 119.7, 120.3], "iao_charge": -0.11, "iao_charge_in_the_clean_stack": 0.0}], "largest_move_of_a_host_atom_angstrom": {"within 5 Å": 0.07, "beyond": 0.04}, "hirshfeld_spins": {"Si4": 0.57}, "hyperfine_couplings_MHz": [{"atom": "Si4", "isotope": "Si-29", "isotropic": -280.2, "principal_values": [-423.4, -209.4, -207.8]}, {"atom": "Si24", "isotope": "Si-29", "isotropic": -34.3, "principal_values": [-37.4, -33.1, -32.6]}, {"atom": "Si26", "isotope": "Si-29", "isotropic": -25.1, "principal_values": [-32.2, -22.0, -21.2]}, {"atom": "Si135", "isotope": "Si-29", "isotropic": -18.7, "principal_values": [-25.7, -16.4, -14.1]}], "localised_orbitals": [{"eV": 1.16, "spin": "down", "filling": 0.0, "share_on_the_near_atoms": 0.72, "largest_shares": {"Si4": 0.39}}], "included_correction_for_periodic_images_eV": 0.0}], "passivated_in_HSE06": [{"charge": "0", "net_spin_moment_mu_B": 0, "atoms": [{"atom": "Si4", "bonds_angstrom": {"H136": 1.486, "Si135": 2.272, "Si15": 2.31, "Si17": 2.326}, "bond_angles_degrees": [100.4, 105.0, 105.3, 107.2, 117.9, 119.9], "iao_charge": 0.0, "iao_charge_in_the_clean_stack": 0.0}, {"atom": "H136", "bonds_angstrom": {"Si4": 1.486}, "iao_charge": -0.09, "iao_charge_in_the_clean_stack": -0.09}], "distances_across_the_defect_angstrom": {"Si4–H136": 1.49}, "largest_move_of_a_host_atom_angstrom": {"within 5 Å": 0.0, "beyond": 0.0}, "included_correction_for_periodic_images_eV": 0.0, "near_atoms_angstrom": {"H136": [-0.69, -0.26, -0.04], "Si4": [0.69, 0.26, 0.04], "Si135": [1.55, 0.23, -2.07], "Si15": [0.52, 2.27, 1.18], "Si17": [1.93, -1.44, 1.02], "O181": [-2.18, -2.24, -0.03], "Si24": [-1.26, 1.51, 2.48], "Si23": [0.14, -2.17, 2.42], "O242": [1.18, -1.15, -2.83], "Si13": [-3.09, 0.85, 1.1], "Si8": [-3.29, -1.08, -0.37], "O188": [1.12, 1.47, -3.03], "O195": [3.14, 0.37, -1.82], "O199": [-3.03, -0.71, -1.94], "Si12": [-1.71, -3.1, 1.27], "Si151": [-0.11, 3.76, -0.52], "Si33": [-0.54, -0.33, 3.77], "O229": [1.17, 3.68, -1.51], "Si26": [2.52, 2.78, 2.35]}}], "hydrogen's_vibrations_in_r²SCAN": {"charge": "0", "stretches_with_only_that_bond's_atoms_moving_per_cm": [{"bond": "Si4–H136", "length_angstrom": 1.486, "with_H": {"harmonic": 2206, "anharmonic_fundamental": 2141}, "with_D": {"harmonic": 1587, "anharmonic_fundamental": 1553}}], "harmonic_modes_of_its_H_with_all_other_atoms_held_per_cm": [603, 649, 2174], "their_zero_point_energy_eV": {"H": 0.212, "D": 0.15}}, "charges_tried_and_not_held_with_the_passivant": {"r²SCAN": {"−1": "an electron lay in the stack's own empty states, wholly or in part", "−2": "an electron lay in the stack's own empty states, wholly or in part"}}, "run_times": ["r²SCAN relaxation in our DFT code, 40 runs (256 to 258 atoms): 65 to 526 s each on 16 vCPUs (AMD EPYC, AMD EPYC 9755, Intel Xeon, Intel Xeon 6975P-C).", "search of the defect's forms with the learned potential PET-MAD, 5 runs (256 to 258 atoms): 248 to 360 s each on 16 vCPUs (AMD EPYC, Intel Xeon).", "r²SCAN single point with a search for lower states in our DFT code, 8 runs (256 to 258 atoms): 104 to 506 s each on 16 vCPUs (AMD EPYC).", "r²SCAN rough single points on the proposed forms in our DFT code, 8 runs (256 to 258 atoms): 23 to 156 s each on 16 vCPUs (AMD EPYC, AMD EPYC 9755, Intel Xeon).", "HSE06 relaxation in our DFT code, 7 runs (256 to 258 atoms): 15 to 29 s each on one H200.", "HSE06 single point with a search for lower states in our DFT code, 7 runs (256 to 258 atoms): 32 to 42 s each on one H200.", "HISS single point with a search for lower states in our DFT code, 4 runs (256 to 257 atoms): 46 to 71 s each on one H200.", "TASK single point with a search for lower states in our DFT code, 4 runs (256 to 257 atoms): 112 to 419 s each on 16 vCPUs (AMD EPYC).", "relaxations with a learned potential, and not DFT, 8 runs (257 to 258 atoms): 6 to 12 s each on one shared H100.", "HSE06 relaxation in our DFT code (257 atoms): 299 s on 16 vCPUs (AMD EPYC).", "HSE06 single point with a search for lower states in our DFT code (257 atoms): 2,135 s on 32 vCPUs (Intel Xeon).", "HISS single point with a search for lower states in our DFT code (257 atoms): 1,191 s on 32 vCPUs (Intel Xeon).", "r²SCAN displacements of hydrogen in our DFT code (257 atoms): 780 s on 16 vCPUs (AMD EPYC)."]}